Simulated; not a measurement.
{"formula": "Zn2NiMn3O8", "space_group": "C2/m", "property": "band gap and magnetic moments under pressure", "method": {"name": "r²SCAN+U (U = 2.4 eV on Ni and 1.7 eV on Mn), from cells of slightly less and more volume with the shape and atoms relaxed, at 0 K", "program": "dft", "known_error": "In our tests of r²SCAN on nine mostly stiff crystals without moments, the gap's dE/d ln V was on average 1.0 eV from the measured one and its dE/dP 7 meV per GPa, though a soft crystal's error per GPa can be many times that, and those tests say nothing of a magnet's slopes."}, "notes": ["The remaining notes are on the crystal's structure and ground state.", "In our tests on oxides, the gap in r²SCAN with a U missed measured ones by 0.5 eV on average, and was about as often too wide as too narrow.", "r²SCAN+U can choose the wrong magnetic order, or give one to a crystal that really has none."], "caution": "Some of these results are doubtful; see the notes after them.", "values": {"gap_slope_with_pressure_meV_per_GPa": -0.3, "gap_slope_with_log_volume_eV": 0.05, "least_direct_gap_slope_with_log_volume_eV": 0.59, "log_moment_slope_with_log_volume": 0.31, "hydrostatic_bulk_modulus_GPa": 180}, "structure": {"cell": {"a": 10.063, "b": 5.954, "c": 5.962, "beta": 124.95}, "sites": [["Zn", "4i", 0.3748, 0, 0.6017], ["Ni", "2a", 0, 0, 0], ["Mn", "2c", 0, 0, 0.5], ["Mn", "4e", 0.25, 0.25, 0], ["O", "4i", 0.2305, 0, 0.7182], ["O", "4i", 0.2453, 0, 0.1994], ["O", "8j", 0.0128, 0.2247, 0.7458]], "relaxed_in": "r²SCAN+U (U = 2.4 eV on Ni and 1.7 eV on Mn)", "starting_structure": "a guess, made by putting other elements into another crystal's structure, and relaxing or resizing it with learned potentials"}, "ground_state": {"method": "r²SCAN+U", "program": "dft", "energy_above_hull_meV_per_atom": 15, "band_gap_eV": 0.21, "magnetic_order": "ferrimagnetic"}, "notes_on_the_results": {"notes": ["With 1% less and more volume (steps of 0.01 in ln V), and the shape and atoms relaxed, in the same magnetic order, the pressure changes by +1.84 and −1.76 GPa, which is a bulk modulus of 180 GPa. Each 1% of volume changes a by 0.33%, b by 0.36% and c by 0.36%, and the angles too.", "The r²SCAN+U gap changes by −1 meV when squeezed and by 0 meV when stretched, so dE/d ln V is 0.05 eV and dE/dP is −0.3 meV per GPa.", "The least direct gap changes by −6 meV when squeezed and by +6 meV when stretched, so its dE/d ln V is 0.59 eV and its dE/dP is −3.3 meV per GPa.", "The integral of the spin density's size, which is 0.97 μB per atom, changes by −0.30% when squeezed and by +0.31% when stretched, so d ln m/d ln V is 0.31. The net moment doesn't change.", "A slope of under 1 eV in the volume is within the method's error, so even its sign is unsure."]}, "run_times": {"this_property": ["r²SCAN+U relaxation in a fixed cell, 7 runs (14 atoms, 294 k-points, spin-polarised): from 16 s (1 step) to 83 s (5 steps) on 16 vCPUs, summing to 4.7 min.", "r²SCAN+U single point with band energies, 3 runs (14 atoms, 294 k-points, bands at 241 k-points, spin-polarised): 23 to 50 s each on 16 vCPUs (Intel Xeon), summing to 1.9 min.", "Together these used 1.8 vCPU-hours."]}}